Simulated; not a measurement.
{"step": "CHCHCHCCH* → CHCHCHC* + CH*", "face": "NiSi(010)", "about": "Part of a network of reactions for the thermal atomic layer deposition of NiSi on itself. The slab was cut from the crystal at rev-vdW-DF2's lattice (a = 5.156, b = 3.364, c = 5.600 Å), and is 6.7 Å thick, with its lowest 40% of atoms held and Ni and Si outermost. In rev-vdW-DF2 its surface energy is 16% above that of the lowest face that was tried, (111), at chemical potentials midway between those of the film's equilibria with its two neighbouring solids. In rev-vdW-DF2's tests of this slab with Cl, CO and an adatom, a finer k-mesh than the energies' moved an energy of adsorption by up to 0.01 eV (0.9%), a wider cell (where the site was the same) by 0.05 eV (3.9%), and more held layers by 0.03 eV (2.3%), where the percentages are of those energies' mean size. Large adsorbates in the wide cell also shift the top atoms sideways, by up to 0.5 Å, which those tests don't cover. ", "method": "Plane-wave PAW DFT in our DFT code. rev-vdW-DF2 made the structures and vibrations, from starts that learned potentials proposed, and r²SCAN+rVV10, optB88-vdW and RPBE are single points on those structures. optB88-vdW is close kin to rev-vdW-DF2, so their agreement shows little, and RPBE has no dispersion, so it binds large fragments too weakly. A star marks what is adsorbed. Each fragment is alone in its cell on a clean face, where a film that grows is crowded and rough. Energies are electronic, with no zero-point energy unless they say so. The slab is Ni40Si40, with its lowest 32 atoms held, in a cell of 1.16 nm² by 22.5 Å, with a dipole correction. Its k-mesh is 2×2 shifted for structures and 3×3 shifted for energies, which are extrapolated from a Gaussian smearing of 0.2 eV. Each energy had a search for lower electronic states. rev-vdW-DF2's also tested for a magnet, and the other methods have spin only where it found one. Wavenumbers are with the slab held still, so by the reduced mass the stretch of a bond to one of its atoms is too low, by up to about half where that atom is much the lighter. Reactants and products are each at their lowest found, and apart, from runs that aren't among those timed here. Atoms count as bonded within 1.22 times the sum of their covalent radii plus 0.1 Å, and hollows of different stacking aren't told apart.", "search": "The learned potential PET-MAD began 18 scans and 40 guesses with the bonds half made, and refined the lowest, which it also tried at 24 other places. Another learned potential climbed from 32 copies of the lowest tops. DFT tried 2 of the lowest paths, and a lower one may exist. Moves between sites and conformers are taken to be faster than the step. One calculator jumped between all these structures, which is the likely cause of any warning on its trajectory's energy.", "known_errors": ["Against 15 barriers of small molecules on Ru, Rh, Ir and NiAl, derived from measurements (three are those of functionals that match molecular beams, one of them RPBE), the mean absolute error was 0.41 eV (46% of the mean size) in rev-vdW-DF2, 0.50 (55%) in r²SCAN+rVV10, 0.35 (39%) in optB88-vdW and 0.16 (18%) in RPBE. On average rev-vdW-DF2 put the 7 from the gas 0.56 eV (77%) too low, the 5 splittings on the surface 0.29 eV (31%) too low and the 3 recombinations 0.28 eV (22%) too high. In rev-vdW-DF2, 29 differences between them of over 0.2 eV (0.87 on average) were 58% off, and 86% had the right sign. So rev-vdW-DF2 missed our pass mark (0.2 eV and 25%, with differences under 50% off and 85% right in sign). RPBE met it. Trends between faces are barely tested. No measured case had a halogen, a precursor or a large ligand, or was on Mo or a silicide.", "A random 162 steps were searched again on PET-MAD alone, about three times as hard and from another seed. In rev-vdW-DF2 its top was over 0.1 eV lower (about 14% of a typical barrier) in 24, and that much higher in 11. Only 10 of the lower ones were converged saddles that lead to the products, and those were at most 0.5 eV lower.", "As a test of the program alone, VASP made r²SCAN+rVV10 single points on the same structures for 1099 steps of smaller fragments without spin. Its barriers differed from our DFT code's by a mean 0.004 eV (0.6% of their mean size), and by at most 0.03."], "outcome": "The top is a saddle that was converged on DFT's forces, with a negative curvature along its mode. DFT relaxations from its two sides gave the structures before and after it. Those could stop at 0.05 eV/Å, so either may be a shelf and no true minimum.", "top_above_the_reactants_eV": {"rev-vdW-DF2": 1.32, "r²SCAN+rVV10": 1.47, "optB88-vdW": 1.41, "RPBE": 1.47, "range": "0.15 eV, 11% of their mean size (0.15 eV without RPBE)"}, "reaction_energy_eV": {"rev-vdW-DF2": -0.44, "r²SCAN+rVV10": -0.55, "optB88-vdW": -0.45, "RPBE": -0.29, "range": "0.26 eV, 60% of their mean size (0.11 eV without RPBE)", "signs": "agree"}, "rates": {"about": "By transition-state theory, at kT/h over the highest in free energy of the top and the two sides, with no tunnelling, diffusion or count of equivalent paths. Where two fragments meet, a constant is per site, and is to be multiplied by both coverages. The adsorbate's atoms vibrate harmonically on a rigid slab, with imaginary modes and those under 50 cm⁻¹ raised to that, which understates the entropy of what is loosely bound.", "°C": [200, 300, 400], "forward": {"rev-vdW-DF2_zero_point_change_to_the_top_eV": -0.07, "rev-vdW-DF2_prefactor_over_the_top_at_300_°C_per_s": "2.9e+12", "log10_rate_constant_per_s": {"rev-vdW-DF2": [-0.9, 1.4, 3.1], "r²SCAN+rVV10": [-2.5, 0.2, 2.0], "optB88-vdW": [-1.9, 0.6, 2.4], "RPBE": [-2.5, 0.1, 2.0], "range": [1.6, 1.3, 1.1], "range_without_RPBE": [1.6, 1.2, 1.1]}}, "backward": {"rev-vdW-DF2_zero_point_change_to_the_top_eV": -0.02, "rev-vdW-DF2_prefactor_over_the_top_at_300_°C_per_s": "6.4e+12", "log10_rate_constant_per_s": {"rev-vdW-DF2": [-5.8, -2.5, -0.2], "r²SCAN+rVV10": [-8.5, -4.7, -2.1], "optB88-vdW": [-6.8, -3.4, -1.0], "RPBE": [-5.8, -2.5, -0.2], "range": [2.7, 2.2, 1.9], "range_without_RPBE": [2.7, 2.2, 1.9]}}}, "in_rev-vdW-DF2": {"apart": {"CHCHCHCCH*": "C to 1 Ni and 1 Si; C to 1 Si; C to 1 Ni and 2 Si", "CH*": "C to 1 Ni and 2 Si", "CHCHCHC*": "C to 2 Si; C to 1 Ni (×2); C to 1 Ni and 1 Si"}, "along_the_path": {"before": {"eV_against_the_top_on_the_structures_mesh": -0.72, "parting_C1–C3_Å": 1.45, "bonded": "C to 1 Ni and 1 Si (×3); C to 1 Ni (×2)"}, "top": {"eV_against_the_top_on_the_structures_mesh": 0.0, "parting_C1–C3_Å": 2.05, "bonded": "C to 1 Ni and 2 Si; C to 2 Ni and 1 Si; C to 1 Ni (×2); C to 1 Ni and 1 Si"}, "after": {"eV_against_the_top_on_the_structures_mesh": -0.21, "parting_C1–C3_Å": 2.65, "bonded": "C to 1 Ni and 2 Si; C to 2 Ni and 1 Si; C to 1 Ni (×2); C to 1 Ni and 1 Si"}}, "at_the_top": {"bonds_to_the_slab_Å": {"C1–Si(s)": [1.92, 1.94], "C1–Ni(s)": [2.1], "C3–Si(s)": [1.96], "C3–Ni(s)": [2.0, 2.03], "C4–Ni(s)": [2.09], "C6–Ni(s)": [2.25], "C8–Si(s)": [1.87], "C8–Ni(s)": [2.08]}, "own_bonds_Å": {"C1–H2": 1.1, "C3–C4": 1.44, "C4–H5": 1.09, "C4–C6": 1.45, "C6–H7": 1.09, "C6–C8": 1.42, "C8–H9": 1.09}, "bader_charge_e": -2.98, "bader_charges_e": {"C1": -1.33, "H2": 0.07, "C3": -0.83, "C4": -0.1, "H5": 0.05, "C6": -0.09, "H7": 0.06, "C8": -0.85, "H9": 0.04}, "work_function_eV": {"clean": 5.01, "with_it": 4.4}, "d_band_centre_of_the_bonded_atoms_when_clean_eV": -1.77, "largest_move_of_a_slab_atom_Å": 0.97, "wavenumbers_cm-1": "239i 193 229 313 349 386 484 499 548 557 669 702 766 771 856 873 906 976 1045 1114 1189 1306 1360 2999 3041 3047 3066", "structure_Å": "C1 0.00 0.00 1.04; H2 0.00 -0.01 2.14; C3 1.02 1.77 0.85; C4 1.83 2.45 1.82; H5 2.54 1.95 2.49; C6 1.51 3.85 2.05; H7 2.04 4.40 2.83; C8 0.36 4.37 1.40; H9 -0.13 5.27 1.78; Si(s) 0.38 -1.64 0.07; Si(s) -1.52 0.64 0.07; Ni(s) 1.82 0.14 0.00; Si(s) -0.38 3.04 0.31; Ni(s) 2.69 2.44 -0.08; Ni(s) 1.88 4.91 0.10"}}, "notes_on_the_results": {"doubts": ["CHCHCHC* moves an atom of the slab by 1.03 Å, so it doesn't simply lie on the face as that was cut.", "The top moves an atom of the slab by 0.97 Å, so it doesn't simply lie on the face as that was cut."]}, "run_times": ["a search for a fragment's poses with the learned potential PET-MAD (89 atoms): 642 s on 16 vCPUs (AMD EPYC).", "a search for a step's saddles with the learned potential PET-MAD (89 atoms): 538 s on 16 vCPUs (Intel Xeon).", "rev-vdW-DF2 search for a saddle and its ends in our DFT code, with the learned potential PET-MAD choosing the steps, 2 runs (89 atoms): 462 to 714 s each on 16 vCPUs (AMD EPYC, Intel Xeon).", "rev-vdW-DF2 relaxation of a slab in our DFT code (80 atoms): 40 s on 16 vCPUs (Intel Xeon).", "rev-vdW-DF2 single point on a slab in our DFT code, with a search for lower electronic states, 3 runs (80 to 89 atoms): 25 to 1,087 s each on 16 vCPUs (AMD EPYC, Intel Xeon).", "r²SCAN+rVV10 single point on a slab in our DFT code, with a search for lower electronic states, 2 runs (80 to 89 atoms): 203 to 243 s each on 16 vCPUs (Intel Xeon).", "optB88-vdW single point on a slab in our DFT code, with a search for lower electronic states, 2 runs (80 to 89 atoms): 48 to 80 s each on 16 vCPUs (AMD EPYC, Intel Xeon).", "RPBE single point on a slab in our DFT code, with a search for lower electronic states, 2 runs (80 to 89 atoms): 28 to 55 s each on 16 vCPUs (AMD EPYC).", "searches for saddles and their ends with a learned potential, and not DFT (89 atoms): 26 s on one shared H100.", "rev-vdW-DF2 force constants of an adsorbate by finite differences in our DFT code, 2 runs (89 atoms): 360 to 808 s each on 16 vCPUs (AMD EPYC, Intel Xeon)."]}